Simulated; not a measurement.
{"formula": "Sr2Cu3O5", "space_group": "Cmmm", "property": "a calculation that gave no result", "of": {"calculation": "a slab", "settings": {"faces": 3, "most_electrons": 3000, "hybrid_electrons": 1200, "states": true, "thickness": 12, "hybrid": true}, "face": "(1 0 1)"}, "method": {"name": "a slab, for the crystal as relaxed in r²SCAN", "program": "dft"}, "notes": ["The remaining notes are on the crystal's structure and ground state.", "r²SCAN can choose the wrong magnetic order, or give one to a crystal that really has none."], "caution": "The crystal's structure or ground state is in some doubt; see the notes after the results.", "structure": {"cell": {"a": 3.916, "b": 19.347, "c": 3.473}, "sites": [["Sr", "4i", 0, 0.1017, 0], ["Cu", "2c", 0.5, 0, 0.5], ["Cu", "4j", 0, 0.3009, 0.5], ["O", "2d", 0, 0, 0.5], ["O", "4j", 0, 0.203, 0.5], ["O", "4j", 0, 0.3998, 0.5]], "relaxed_in": "r²SCAN", "starting_structure": "a calculated one from the Materials Project"}, "ground_state": {"method": "r²SCAN", "program": "dft", "energy_above_hull_meV_per_atom": 7, "magnetic_order": "antiferromagnetic"}, "notes_on_the_results": {"notes": ["The slab of (1 0 1) gave no values. A run needed more time or memory than it was given.", "The remaining notes are on the crystal's structure and ground state.", "Learned potentials relaxed some other structures of this formula and put them higher, and DFT didn't calculate them, so one may still be lower.", "Without a U, the gap in r²SCAN of a compound with moments on an open d shell can be several times too narrow."]}, "run_times": {"this_calculation": ["The learned potential PET-OMat, first guess at the structure, which DFT may not use (20 atoms): 11 s on 4 vCPUs (Intel Xeon).", "The learned potential PET-OMat, screening and relaxations of candidate slabs, 7 runs: from 5 s (at most 96 atoms) to 3.4 min (at most 96 atoms, 10 faces) on 16 vCPUs, summing to 8.4 min.", "r²SCAN relaxation in a fixed cell, with its SCF unconverged, 2 runs (160 atoms, 5 k-points, spin-polarised, cell with vacuum): 31 to 40 min each on 32 vCPUs (AMD EPYC).", "r²SCAN relaxation in a fixed cell, out of memory (160 atoms, 5 k-points, spin-polarised, cell with vacuum): 6 s on 32 vCPUs (AMD EPYC).", "r²SCAN relaxation in a fixed cell, 3 runs (spin-polarised, cell with vacuum): from 8.5 min (60 atoms, 25 k-points, 2 steps) to 71 min (120 atoms, 8 k-points, 7 steps) on 16 vCPUs, summing to 90 min.", "r²SCAN relaxation in a fixed cell (180 atoms, 8 k-points, spin-polarised, cell with vacuum, 7 steps): 73 min on 32 vCPUs (AMD EPYC).", "r²SCAN single point, 9 runs (spin-polarised): from 16 s (20 atoms, 144 k-points) to 70 min (120 atoms, 10 k-points, cell with vacuum) on 16 vCPUs, summing to 1.8 h.", "r²SCAN single point (180 atoms, 10 k-points, spin-polarised, cell with vacuum): 15 min on 32 vCPUs (AMD EPYC).", "r²SCAN single point with band energies (180 atoms, 10 k-points, bands at 9 k-points, spin-polarised, cell with vacuum): 47 min on 32 vCPUs (AMD EPYC).", "r²SCAN single point with band energies, 2 runs (spin-polarised): 52 s (20 atoms, 75 k-points, bands at 1 k-point) and 7.8 min (60 atoms, 36 k-points, bands at 24 k-points, cell with vacuum) on 16 vCPUs (AMD EPYC).", "r²SCAN single point with band energies (20 atoms, 30 k-points, bands at 1 k-point, spin-polarised): 20 s on 4 vCPUs (AMD EPYC).", "HSE06 single point with band energies (20 atoms, 30 k-points, bands at 6 k-points, spin-polarised): 6.2 min on 16 vCPUs (Intel Xeon).", "HSE06 single point (40 atoms, 16 k-points, spin-polarised, cell with vacuum): 83 min on 16 vCPUs (AMD EPYC).", "Together these used 192 vCPU-hours."]}}